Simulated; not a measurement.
{"formula": "Ga2S3", "space_group": "Cc", "property": "relaxed structure and ground state", "method": {"name": "OFR2", "program": "VASP 6.6.1", "in_general": "The crystal is relaxed with density functional theory in VASP, a plane-wave PAW code, using OFR2, a meta-GGA functional that takes the density's Laplacian in place of the orbitals' kinetic energy, with spin. DFT starts from a learned potential's guess (PET-MAD or PET-OMat) where that lies near the starting structure, and from the starting structure too where the guess goes far. A few collinear magnetic orders are tried wherever a moment survives, and the relaxation keeps the starting symmetry unless such an order lowers it. All this is at 0 K, for perfectly ordered crystals, without zero-point energy, spin–orbit coupling, a Hubbard U or long-range dispersion forces. VASP gives the energies, forces and stresses, and our own optimiser moves the atoms and the cell, with the stress corrected for the finite cutoff. In our tests 14 of 17 magnets with up to four atoms gave a result, for 4 to 38 core-hours each, and most larger ones hadn't after three hours on 16 CPUs. Its stress missed its energy's slope by enough to move the volumes of elemental H, Mn and Fe by 4 to 5%, and its forces on Zr were noisy by up to 0.08 eV/Å. Two elements that it doesn't take here converged in it to energies that seem too low by over 0.1 eV per atom, and a compound could do the same.", "caveats": ["In our tests this functional took one or more elements, which it isn't run on, to energies that seem too low by over 0.1 eV per atom. A compound could do the same."]}, "values": {"volume_Å3_per_atom": 21.42, "density_g_per_cm3": 3.65, "formation_energy_eV_per_atom": -0.728, "band_gap_eV": 1.99, "least_direct_gap_eV": 1.99, "magnetic_order": "none"}, "structure": {"cell": {"a": 11.144, "b": 6.398, "c": 7.016, "beta": 121.08}, "sites": [["Ga", "4a", 0, 0.0659, 0], ["Ga", "4a", 0.1591, 0.4033, 0.4904], ["S", "4a", 0.0261, 0.4154, 0.1061], ["S", "4a", 0.2055, 0.0876, 0.6364], ["S", "4a", 0.3623, 0.4048, 0.1149]], "relaxed_in": "OFR2", "starting_structure": "a measured one from the Crystallography Open Database", "before_relaxation": {"space_group": "Cc", "cell": {"a": 11.107, "b": 6.395, "c": 7.021, "beta": 121.17}, "sites": [["Ga", "4a", 0, 0.0679, 0], ["Ga", "4a", 0.1581, 0.4023, 0.4905], ["S", "4a", 0.0262, 0.416, 0.1072], ["S", "4a", 0.2053, 0.0861, 0.6318], ["S", "4a", 0.3625, 0.4075, 0.1157]]}}, "measured": ["Measured at 294 K: a = 11.107 Å, b = 6.395 Å, c = 7.021 Å and β = 121.17° (Zeitschrift für Kristallographie - New Crystal Structures 216, 327, 2001; COD 8101056). The relaxed volume is 0.4% larger. In the measured cell, the relaxed fractional coordinates put every atom within 0.03 Å of its measured place."], "notes_on_the_results": {"notes": ["Relaxed Ga₂S₃: space group Cc, 10 atoms in the primitive cell, 21.42 Å³ per atom, 3.65 g/cm³", "Neighbours: Ga1 has 4 S (1 at 2.21, 1 at 2.31 and 2 at 2.33 Å) [GaS₄ tetrahedron, angles 101 to 117°]. Ga2 has 4 S (1 at 2.20, 2 at 2.31 and 1 at 2.33 Å) [GaS₄ tetrahedron, angles 104 to 115°]. S1 has 3 Ga (1 at 2.31 and 2 at 2.33 Å). S2 has 2 Ga at 2.20 and 2.21 Å (105° apart). S3 has 3 Ga (2 at 2.31 and 1 at 2.33 Å). The shortest Ga–Ga distance is 3.50 Å.", "Formation energy: −0.728 eV per atom, from α-Ga (space group Cmce) and orthorhombic S₈ (space group Fddd).", "Magnetism: no moments survive from a start with parallel spins.", "Band gap (OFR2): 1.99 eV, direct, at Γ."]}, "run_times": {"this_calculation": ["VASP, OFR2 single point (10 atoms, 3×3×3 k-mesh, spin-polarised, light settings): 2.0 min on 4 vCPUs (AMD EPYC).", "VASP, OFR2 single point (10 atoms, 100 k-points): 92 s on 16 vCPUs (AMD EPYC).", "The learned potential PET-OMat, finite-difference Hessian to precondition DFT's relaxation (10 atoms): 9 s on 4 vCPUs (Intel Xeon).", "VASP, OFR2 relaxation (10 atoms, 3×3×3 k-mesh, 3 steps): 2.2 min on 16 vCPUs (AMD EPYC).", "VASP, OFR2 single point with band energies (10 atoms, 48 k-points, bands at 113 k-points): 2.9 min on 16 vCPUs (AMD EPYC).", "Together these used 1.9 vCPU-hours."]}}